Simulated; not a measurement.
{"formula": "HoAl", "space_group": "Pbcm", "property": "plasma frequency and Fermi velocity", "method": {"name": "r²SCAN", "program": "Our DFT code and BoltzTraP2 26.3.1", "known_error": "In our tests on 28 metals, its plasma frequencies missed the measured ones by 13% in the median and were mostly too high, most of all in the magnets Fe and FeSn, at 1.7 and 2.6 times the measured."}, "notes": ["BoltzTraP2 interpolated the bands from 1793 irreducible k-points. The sums over the Fermi surface are at 300 K, without spin–orbit coupling. The plasma frequency is Drude's, unscreened. All electrons are taken to have one mean free path λ, which isn't calculated. Correlations that make electrons heavier are left out.", "The remaining notes are on the crystal's structure and ground state.", "Ho is calculated as trivalent, with its 4f electrons held in the core, so their moment and levels are left out. Its PAW file is pslibrary's, regenerated with an added f projector that was set by agreement with VASP."], "caution": "The crystal's structure or ground state is in some doubt; see the notes after the results.", "structure": {"cell": {"a": 5.792, "b": 11.332, "c": 5.574}, "sites": [["Ho", "4d", 0.0983, 0.1671, 0.25], ["Ho", "4d", 0.3373, 0.4846, 0.25], ["Al", "4c", 0.5668, 0.25, 0], ["Al", "4d", 0.1621, 0.9013, 0.25]], "relaxed_in": "r²SCAN", "starting_structure": "a calculated one from the Materials Project"}, "values": {"plasma_frequency_eV": 2.34, "rms_fermi_velocity_1e5_m_per_s": 2.93, "resistivity_times_mean_free_path_1e-16_ohm_m2": 28.7, "lowest_plasma_frequency_eV": 1.69, "highest_plasma_frequency_eV": 3.0, "resistivity_times_mean_free_path_along_best_axis_1e-16_ohm_m2": 18.8, "resistivity_times_mean_free_path_along_worst_axis_1e-16_ohm_m2": 46.9}, "ground_state": {"method": "r²SCAN", "program": "our DFT code", "energy_above_hull_meV_per_atom": 0, "magnetic_order_without_4f_moments": "none"}, "notes_on_the_results": {"notes": ["The plasma frequency is 3.00 eV along c, 2.16 along b and 1.69 along a, with a root mean square of 2.34. On their own k-mesh, these sums have 0.56 states per eV and atom at the Fermi level.", "The resistivity times λ is 18.8 × 10⁻¹⁶ Ω m² along c, 33.5 along b and 46.9 along a, with a harmonic mean of 28.7.", "The remaining notes are on the crystal's structure and ground state.", "Learned potentials relaxed some other structures of this formula and put them higher, and DFT didn't calculate them, so one may still be lower."]}, "run_times": {"this_property": ["Our DFT code, r²SCAN single point with band energies, 10 runs (16 atoms, 144 k-points): from 12 s (bands at 48 k-points) to 41 s (bands at 693 k-points) on 16 vCPUs (AMD EPYC), summing to 4.2 min.", "BoltzTraP2, band interpolation and Boltzmann transport, 5 runs (16 atoms, 8 bands): from 3 s (48 irreducible k-points) to 21 s (1,793 irreducible k-points) on 4 vCPUs (AMD EPYC), summing to 35 s.", "Together these used 70 vCPU-minutes."]}}